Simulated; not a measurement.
{"compound": "Ta(NtBu)(NMe2)3", "formula": "C10H27N4Ta", "g_per_mol": 384.3, "ligands_with_charges_guessed_from_their_bond_lengths": {"NtBu": "CC(C)(C)[N-2], bound by 1 N in the start", "NMe2": "C[N-]C, bound by 1 N in the start"}, "crystal": "This packing is hypothetical. The start is the measured structure of Nb(NtBu)(NMe2)3 (at 111 K, Baunemann et al., 2008, doi:10.1039/b719688a; COD 7003791), with its Nb replaced by Ta. A real crystal of the compound, if there is one, may pack or join in another way, which would probably make it less volatile. Some of its sites were disordered, and only one of each was kept. As it's used here, it's in R-3 and is made of molecules, with 2 C10H27N4Ta in a primitive cell.", "method": "Plane-wave PAW DFT in VASP 6.6.1, at 520 eV, without spin–orbit coupling. rev-vdW-DF2 relaxed the crystal, with its cell and in its starting symmetry unless a mode at Γ proved clearly unstable, and the free molecule. r²SCAN-D4, r²SCAN+rVV10 and, in all but the dearest crystals, PBE0-D4 are single points on those structures. The compound is taken to stay this crystal and to evaporate whole: melting, other crystal forms, the loss of a ligand and decomposition weren't calculated, so a value doesn't show that it can be sublimed. Each molecule is in a cube that keeps it over 9 Å from its images, with a dipole correction. The crystal's k-mesh is 2×2×2 for its energies, in a primitive cell of 9.6×9.6×9.6 Å. PBE0's exact exchange is cut off at 7 Å in both phases. No larger or smaller molecule was tried in the vapour. Every method shares rev-vdW-DF2's harmonic vibrations. The crystal has no thermal expansion or disorder, which overstates the entropy of sublimation and the pressure. The gas is ideal, with one conformer and any mirror image. Above its melting point the real pressure is the liquid's, which is lower. The vibrations come from finite differences, of 0.015 Å in the gas and 0.015 Å in the crystal, in a cell of 168 atoms at one k-point, with Phonopy and no dipole–dipole correction. Imaginary modes count as real, and none as under 8 cm⁻¹. By our own approximation, each group that can turn has a weak further spring, so that its entropy tends to a free rotor's and doesn't grow without limit.", "known_errors": ["In a check against measurements, rev-vdW-DF2 met our marks for enthalpies and temperatures, but missed our mark for changes between like compounds. They're mostly halides, carbonyls, cyclopentadienyls and β-diketonates, with no amide or alkoxide. Some vibrations, single points and gases' shapes were redone after its first scores.", "On 69 measured crystals the enthalpy's mean error was 13% in rev-vdW-DF2, 13% in r²SCAN-D4, 19% in r²SCAN+rVV10 and 11% in PBE0-D4, with biases of +8%, +3%, +17% and +3%. Part of that is the measurements', as two of one compound differ by 13% on average, in the 39 that have several. In rev-vdW-DF2 the change between 92 like pairs was off by 14 kJ/mol (81% of its mean size), with the right sign in 40 of the 53 changes of 10 kJ/mol or more.", "On 29, the kelvins at which a measured pressure is reached were off by 8%, 12%, 8% and 12%, in that order of methods, and the pressures by a mean 1.0, 1.6, 1.0 and 1.7 powers of ten. For the 16 metal-organics, hypothetical packings included, log10 of the calculated pressure over the measured one averaged +1.2, +1.9, +0.1 and +2.4, and 9 M(acac)3's entropies of sublimation were 12 to 20% too high, which r²SCAN+rVV10's high enthalpies offset.", "Hypothetical packings were off by 24% in 25 enthalpies and 15% in 6 temperatures, in rev-vdW-DF2. The worst temperature, ZrBr4's, was off by -44%.", "A second DFT program, our DFT code, repeated 44 early crystals' static energies on the same structures. It differed by a mean 1.5% in r²SCAN+rVV10, but was always lower in rev-vdW-DF2: by 4 to 7% for compounds with carbon, and by up to 18% for halides.", "In small crystals, 680 eV (six tested) or finer grids (five) moved the static energies by 0.6% at most. Another 3 Å on the least vacuum and the mesh's least repeat (eleven) moved them by up to 0.3%, or 2% in SbI3. A larger cell for the vibrations moved six crystals' entropies by up to 1.6%, and their lowest optical modes by up to 7%, but in 39 whose first cell had forces of over 0.04 eV/Å it moved the entropy by up to 6%, and in 17 of those a low mode by 10 to 58%. ", "For a random 30 early molecules of over 35 atoms, a longer search of the gas's shapes, from another seed, gained at most 0.6 kJ/mol (0.3% of the static energy). "], "spin": {"net_unpaired_electrons": "0", "about": "No other spin of the crystal's own molecule was calculated."}, "sublimation": [{"change": "Ta(NtBu)(NMe2)3, crystal → Ta(NtBu)(NMe2)3, gas", "static_energy_kJ_per_mol": {"rev-vdW-DF2": 102.1, "r²SCAN-D4": 91.5, "r²SCAN+rVV10": 106.6, "PBE0-D4": 84.9, "range": "21.7 kJ/mol, 23% of their mean size"}, "enthalpy_at_298_K_kJ_per_mol": {"rev-vdW-DF2": 97.4, "r²SCAN-D4": 86.8, "r²SCAN+rVV10": 101.9, "PBE0-D4": 80.2, "range": "21.7 kJ/mol, 24% of their mean size"}, "entropy_at_298_K_and_1_bar_J_per_mol_K": 220, "zero_point_change_kJ_per_mol": -3.5}], "vapour_pressure_over_the_crystal": {"°C": [25, 75, 125], "log10_Pa": {"r²SCAN-D4": [1.3, 3.5, 5.1], "r²SCAN+rVV10": [-1.3, 1.2, 3.1], "PBE0-D4": [2.5, 4.5, 6.0]}, "K_at_which_it_is_133_Pa_(1_Torr)": {"rev-vdW-DF2": 354, "r²SCAN-D4": 315, "r²SCAN+rVV10": 370, "PBE0-D4": 291, "range": "79 K, 24% of their mean size"}}, "parts_of_the_first_static_energy_kJ_per_mol": {"parting_the_rigid_molecules_in_rev-vdW-DF2": 103.3, "their_relaxing_in_the_gas_in_rev-vdW-DF2": -1.2, "the_D4_term_of_r²SCAN-D4": 57.9, "the_D4_term_of_PBE0-D4": 94.2}, "in_rev-vdW-DF2": {"mean_bonds_Å": {"relaxed_crystal": {"Ta–N": 1.956}, "gas": {"Ta–N": 1.955}}, "crystal": {"density_g_per_cm3": 1.673, "short_contacts_between_molecules_Å": {"C···H": 2.96, "H···H": 2.41, "N···H": 2.91}, "lowest_optical_modes_at_Γ_cm-1": "33 33 41 42 42 43 46 57 57 68 69 69", "space_group": "R-3", "hall_symbol": "-R 3", "cell_Å_and_degrees": [11.181, 11.181, 21.143, 90.0, 90.0, 120.0], "fractional_sites": "Ta 0.3333 0.6667 0.8407; N 0.3333 0.6667 0.9256; N 0.8269 0.8332 0.1433; C 0.8216 0.7839 0.0791; C 0.6994 0.7459 0.1775; C 0.4033 0.8160 0.0181; C 0.3333 0.6667 0.9937; H 0.5882 0.1791 0.3879; H 0.7409 0.7890 0.0506; H 0.4648 0.0082 0.4122; H 0.6101 0.7449 0.1540; H 0.7066 0.7843 0.2260; H 0.6772 0.6375 0.1796; H 0.5112 0.8743 0.0018; H 0.4025 0.8182 0.0703; H 0.3487 0.8684 0.0004"}, "gas": {"Ta(NtBu)(NMe2)3": {"search": "The learned potential OrbMol-v2 relaxed 32 shaken starts, with any groups turned, and no other isomer tried. DFT relaxed the shape that it has in the crystal's start, and the potential's lowest. They ended within 0.3 kJ/mol.", "ligand_atoms_at_bonding_distance": "Ta has 4 N", "dipole_D": 1.49, "symmetry_within_0.3_Å": {"symmetry_number": 3, "is_chiral": true}, "lowest_modes_cm-1": "15 44 44 58 65 65 81 81 95 140 140 159", "structure_Å": "Ta -0.189 -0.159 0.186; N 0.906 0.764 -0.892; N 0.492 -2.043 0.341; N -2.035 -0.154 -0.607; N -0.209 0.719 1.993; C 1.449 -2.738 -0.503; C 0.080 -2.858 1.474; C -2.988 -1.175 -0.200; C -2.579 0.709 -1.642; C 0.723 1.686 2.546; C -1.323 0.467 2.895; C 2.554 2.551 -0.932; C 2.783 0.539 -2.423; C 0.955 2.215 -2.844; C 1.785 1.505 -1.758; H 1.749 -2.101 -1.345; H 1.017 -3.674 -0.911; H 2.360 -3.018 0.066; H -0.425 -3.790 1.144; H -0.619 -2.313 2.129; H 0.949 -3.153 2.098; H -2.557 -1.848 0.561; H -3.294 -1.809 -1.058; H -3.907 -0.728 0.230; H -2.863 0.127 -2.543; H -1.840 1.464 -1.937; H -3.491 1.231 -1.289; H 0.224 2.656 2.753; H 1.548 1.865 1.845; H 1.150 1.327 3.504; H -2.045 -0.241 2.454; H -1.879 1.399 3.123; H -0.979 0.040 3.859; H 1.851 3.239 -0.439; H 3.228 3.141 -1.575; H 3.159 2.055 -0.157; H 3.475 1.084 -3.085; H 2.244 -0.210 -3.024; H 3.371 0.013 -1.656; H 0.387 1.478 -3.432; H 1.607 2.782 -3.528; H 0.242 2.915 -2.381"}}}, "run_times": ["r²SCAN single point on a molecule, to choose its spin, in VASP (42 atoms): 59 s on 16 vCPUs (AMD EPYC).", "rev-vdW-DF2 relaxation of a crystal and its cell in VASP (84 atoms): 249 s on 16 vCPUs (Intel Xeon).", "rev-vdW-DF2 force constants of a crystal by finite differences in VASP (168 atoms): 4,115 s on 16 vCPUs (AMD EPYC).", "phonons and free energies from the force constants, in Phonopy (84 atoms): 5 s on 4 vCPUs (Intel Xeon).", "single points on a crystal, up to r²SCAN+rVV10, in VASP (84 atoms): 240 s on 16 vCPUs (AMD EPYC).", "single points on a crystal, up to PBE0, in VASP (84 atoms): 2,623 s on 16 vCPUs (AMD EPYC).", "rev-vdW-DF2 single point on a molecule in its crystal's shape, in VASP (42 atoms): 136 s on 16 vCPUs (AMD EPYC).", "a search of a molecule's shapes, with the learned potential OrbMol-v2 (42 atoms): 115 s on 8 vCPUs (Intel Xeon).", "rev-vdW-DF2 relaxation of a molecule in VASP, 2 runs (42 atoms): 349 to 561 s each on 16 vCPUs (AMD EPYC, Intel Xeon).", "rev-vdW-DF2 force constants of a molecule by finite differences in VASP, 3 runs (42 atoms): 1,335 to 1,874 s each on 16 vCPUs (AMD EPYC).", "single points on a molecule, up to r²SCAN+rVV10, in VASP (42 atoms): 364 s on 16 vCPUs (AMD EPYC).", "single points on a molecule, up to PBE0, in VASP (42 atoms): 308 s on 16 vCPUs (Intel Xeon)."]}